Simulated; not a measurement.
{"formula": "RbNaNpCl6", "space_group": "P-31c", "property": "magnetic ground state among collinear orders", "method": {"name": "r²SCAN+U (U = 1 eV on Np)", "program": "dft", "known_error": "Our tests don't give its error for the magnetic order of a compound of Np or Pu, and it can choose the wrong order, or give one to a crystal that really has none."}, "notes": ["The moments are spins alone, and a site's is that within a sphere whose radius is about 0.4 of its atom's shortest bond.", "The values with spin–orbit coupling rest on a further run, with no atom moved and the spins started along c. All the others leave it out. A small change in an actinide's spin doesn't show that the coupling matters little.", "The moments on neptunium are the spins alone, without the orbital moment, which opposes the spin and is usually as large or larger. The real moments on neptunium, and their order, may be quite different, or they may vanish.", "This is the lowest state found from seven collinear starts.", "With spin–orbit coupling a gap in r²SCAN+U is usually too narrow, so it needn't be nearer the real one than the gap without."], "caution": "Some of these results are doubtful; see the notes after them.", "structure": {"cell": {"a": 7.097, "c": 14.134}, "sites": [["Rb", "2b", 0, 0, 0], ["Na", "2c", "1/3", "2/3", 0.25], ["Np", "2d", "2/3", "1/3", 0.25], ["Cl", "12i", 0.0195, 0.3764, 0.6437]], "relaxed_in": "r²SCAN+U (U = 1 eV on Np)", "starting_structure": "a calculated one from the Alexandria database"}, "values": {"magnetic_order": "ferromagnetic", "kind_of_order_is_decided_in_this_method": false, "net_moment_μB_per_formula_unit": 3.0, "magnetisation_T": 0.11, "site_moments_μB": {"Np": 2.88}, "with_spin_orbit": {"sizes_of_spin_moments_μB": {"Np": 2.73}, "net_spin_moment_μB_per_formula_unit": 2.87}, "without_it_on_the_same_k_points": {"sizes_of_spin_moments_μB": {"Np": 2.88}, "net_spin_moment_μB_per_formula_unit": 3.0}}, "ground_state": {"method": "r²SCAN+U", "program": "dft", "energy_above_hull_meV_per_atom": 4}, "notes_on_the_results": {"notes": ["The magnetic order is undecided, since the lowest states are too close to rank with confidence. One of them has opposed spins and no net moment, and the values are for another. The spins lie 7.1 Å or more apart and hardly couple, so they would be paramagnetic at all but the lowest temperatures.", "The electrons with a U may settle in several states, and this is the lowest that a search found in this cell. A run that starts from free atoms' orbitals, with high parallel spins, ends instead in a metal. That lies 91 meV per atom above the lowest state that a search of the orbitals finds, with both on a starting guess that a learned potential had relaxed and DFT hadn't."]}}